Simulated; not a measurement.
{"material": "amorphous Ti₅₈Nb₂₃Bi₁₄Si₅ oxide", "family": "optical oxide films and glasses", "design": {"base": "Ti", "second": "Nb", "second_percent": 23, "third": "Si", "third_percent": 5, "fourth": "Bi", "fourth_percent": 14}, "nominal_atomic_percent": {"Bi": 4.6, "Nb": 7.55, "O": 67.16, "Si": 1.64, "Ti": 19.05}, "method": "One cell of this glass, which learned potentials quenched from the melt and DFT then relaxed. One cell's values scatter about the glass's. Springs kept the hot anions from pairing. So fast a quench leaves more disorder than a real glass has, and the composition may really crystallise or unmix. VASP then calculated the cells in r²SCAN+rVV10 at one k-point, without spin. A cell counts as relaxed if no force is over 0.15 eV/Å. A learned potential proposes how the ions follow a strain or a field, and directions in which it slides are pinned. That can leave one cell's modulus a fifth too high. The moduli are Voigt's averages, an upper bound. Neighbours are counted within 1.32 times the cation's usual distance to its three nearest anions, and their means are over the cations. The mean bond length averages each kind of bond's median. The formation energy is from the elements' crystals and molecules, whose runs had their own cutoff and k-meshes, with no correction. The electrons' responses are plain r²SCAN's. The spectrum is of independent electrons on a finer mesh, with the empty bands raised by HSE06's shift. Tauc's line is fitted where α is 30,000 to 200,000 per cm, and no gap is given where it ends well below the cells' lowest transitions. The index is at 633 nm, from ε∞ in a finite field, with that spectrum's dispersion.", "check_against_measurements": {"summary": "Against measurements on dense films and bulk glasses of oxides and oxynitrides, this method's mean error, and its root-mean-square error in a change, were: density 1% low and 5% (45 cases); Young's modulus 18% low and 21% (29 cases); index 1% high and 3% (34 cases); dielectric constant κ 3% low and 37% (76 cases); Tauc gap 13% low and 23% (31 cases, and 1 with no value). Over amorphous materials of all sorts, they were 1% high and 2% for 50 bond lengths, and 1% high and 13% for 53 coordination numbers. No formation energy or thermal conductivity was compared.", "properties": {"density": {"bar": "met", "least_change_taken_as_resolved": "12%"}, "Young's modulus": {"bar": "missed, with an error in a change of 21% (23% among films), against a bar of 11% and 64% for predicting no change", "least_change_taken_as_resolved": "26%"}, "refractive index": {"bar": "missed, with an error in a change of 4.1% among films, against a bar of 3.5% and 19% for predicting no change", "least_change_taken_as_resolved": "7%"}, "dielectric constant κ": {"bar": "missed, with an error in a change of 37% (45% among films), against a bar of 15% and 90% for predicting no change", "least_change_taken_as_resolved": "57%"}, "Tauc gap": {"bar": "missed, with an error in a change of 23%, against a bar of 9% and 39% for predicting no change", "least_change_taken_as_resolved": "26%"}, "mean bond length": {"bar": "missed, with an error in a change of 2.7% among films, against a bar of 2% and 22% for predicting no change", "least_change_taken_as_resolved": "4%"}, "mean coordination number": {"bar": "missed, with an error in a change of 13% (15% among films), against a bar of 10% and 69% for predicting no change", "least_change_taken_as_resolved": "17%"}}}, "atoms_in_the_cell": {"Bi": 4, "Nb": 8, "O": 66, "Si": 1, "Ti": 19}, "density_g_per_cm3": 4.828, "youngs_modulus_gpa": 99.084, "mean_coordination": 5.656, "mean_bond_length_angstrom": 2.006, "formation_energy_ev_per_atom": -2.962, "static_dielectric_constant": 25.945, "refractive_index": 2.36, "tauc_gap_ev": 3.752, "bulk_modulus_gpa": 77.27, "shear_modulus_gpa": 38.516, "electronic_dielectric_constant": 5.242, "hse06_gap_between_levels_at_gamma_ev": 3.809, "failures": [], "structure_from_the_learned_potential": {"cubic_cell_side_angstrom": 10.685, "positions_angstrom": {"Bi": [[7.351, 6.596, 5.303], [0.63, 4.646, 0.776], [7.597, 10.649, 7.317], [10.242, 5.305, 7.535]], "Nb": [[3.618, 6.005, 6.84], [3.434, 0.384, 4.302], [7.978, 2.798, 5.463], [9.976, 10.013, 9.616], [8.458, 4.596, 2.663], [4.784, 8.627, 8.548], [9.135, 7.704, 1.722], [6.669, 9.737, 3.084]], "O": [[3.039, 8.088, 7.916], [5.091, 2.644, 2.935], [7.656, 0.481, 3.657], [3.912, 7.607, 2.47], [5.436, 4.776, 9.397], [4.438, 5.084, 1.273], [9.53, 6.707, 5.903], [8.27, 9.259, 5.561], [8.662, 9.058, 3.071], [10.672, 0.558, 0.296], [2.858, 5.816, 8.585], [1.048, 9.188, 9.217], [5.262, 10.074, 9.944], [4.232, 4.347, 6.416], [2.339, 7.022, 0.315], [9.314, 1.135, 5.614], [7.845, 9.935, 9.444], [10.546, 4.671, 3.347], [0.973, 0.669, 7.343], [8.089, 3.473, 9.612], [1.67, 5.649, 6.021], [5.063, 10.331, 4.14], [1.251, 2.675, 1.777], [7.644, 4.532, 4.617], [2.666, 9.964, 5.785], [8.808, 2.785, 3.666], [2.172, 9.712, 1.042], [9.354, 1.122, 8.927], [2.623, 4.171, 10.307], [2.797, 4.445, 3.491], [0.216, 7.845, 1.978], [2.364, 9.353, 3.526], [3.846, 1.777, 5.536], [8.155, 5.836, 8.08], [6.034, 8.071, 3.994], [6.697, 3.723, 6.947], [6.078, 9.167, 7.362], [7.752, 1.258, 0.599], [5.826, 0.216, 1.795], [5.772, 1.393, 8.092], [1.18, 3.332, 7.514], [7.08, 8.778, 1.311], [5.152, 2.127, 0.074], [0.845, 2.672, 4.821], [10.551, 0.71, 3.049], [9.07, 5.858, 1.153], [5.187, 6.798, 7.361], [6.481, 1.729, 5.64], [3.649, 7.38, 5.175], [1.557, 6.938, 3.694], [3.57, 10.372, 8.339], [0.037, 9.25, 4.727], [9.354, 3.323, 6.726], [1.016, 8.275, 6.708], [6.967, 3.916, 1.836], [4.835, 7.35, 9.938], [5.237, 5.718, 3.953], [9.555, 3.314, 1.426], [9.451, 8.638, 0.066], [0.266, 6.385, 9.35], [2.518, 1.391, 10.232], [8.218, 6.507, 3.273], [0.196, 3.238, 9.884], [9.559, 9.369, 7.794], [3.64, 2.51, 8.228], [2.839, 1.009, 2.682]], "Si": [[4.63, 7.236, 3.847]], "Ti": [[4.506, 4.355, 2.889], [4.424, 1.158, 9.308], [2.182, 8.177, 1.956], [7.056, 4.535, 8.556], [4.987, 2.572, 6.744], [9.396, 10.497, 4.161], [9.18, 2.278, 10.352], [9.838, 8.488, 6.213], [1.707, 0.829, 1.102], [1.383, 5.208, 4.283], [1.821, 8.338, 4.94], [6.825, 10.222, 0.192], [1.978, 9.868, 7.532], [10.679, 2.54, 3.108], [1.738, 7.34, 9.332], [0.247, 2.164, 6.472], [6.169, 2.129, 1.498], [2.013, 2.942, 9.177], [4.123, 5.608, 10.25]]}}, "structure_relaxed_by_dft": {"cubic_cell_side_angstrom": 10.711, "positions_angstrom": {"Bi": [[7.389, 6.667, 5.332], [0.625, 4.674, 0.78], [7.62, 10.681, 7.337], [10.273, 5.278, 7.597]], "Nb": [[3.623, 6.03, 6.844], [3.421, 0.398, 4.301], [7.999, 2.82, 5.461], [10.001, 10.033, 9.64], [8.488, 4.61, 2.684], [4.793, 8.647, 8.581], [9.153, 7.726, 1.723], [6.676, 9.762, 3.094]], "O": [[3.05, 8.106, 7.929], [5.112, 2.679, 2.915], [7.662, 0.451, 3.721], [3.917, 7.655, 2.484], [5.441, 4.785, 9.419], [4.468, 5.112, 1.276], [9.577, 6.703, 5.959], [8.278, 9.197, 5.584], [8.685, 9.082, 3.073], [10.688, 0.563, 0.282], [2.867, 5.832, 8.599], [1.047, 9.196, 9.235], [5.275, 10.107, 9.982], [4.256, 4.371, 6.414], [2.358, 7.05, 0.324], [9.332, 1.107, 5.622], [7.875, 9.997, 9.484], [10.581, 4.653, 3.39], [0.956, 0.633, 7.365], [8.121, 3.477, 9.64], [1.668, 5.649, 6.03], [5.05, 10.366, 4.125], [1.241, 2.666, 1.775], [7.682, 4.556, 4.633], [2.67, 9.982, 5.795], [8.819, 2.776, 3.656], [2.166, 9.745, 1.029], [9.388, 1.137, 8.945], [2.638, 4.19, 10.337], [2.784, 4.465, 3.474], [0.217, 7.881, 1.979], [2.341, 9.402, 3.523], [3.849, 1.781, 5.55], [8.171, 5.841, 8.122], [6.044, 8.104, 4.02], [6.731, 3.717, 6.993], [6.11, 9.169, 7.418], [7.79, 1.287, 0.609], [5.863, 0.25, 1.812], [5.766, 1.381, 8.084], [1.18, 3.297, 7.521], [7.095, 8.823, 1.316], [5.178, 2.124, 0.05], [0.855, 2.567, 4.826], [10.554, 0.691, 3.033], [9.141, 5.866, 1.173], [5.192, 6.812, 7.381], [6.476, 1.784, 5.615], [3.645, 7.411, 5.185], [1.565, 6.977, 3.702], [3.579, 10.389, 8.368], [0.027, 9.271, 4.751], [9.386, 3.308, 6.724], [1.024, 8.294, 6.725], [7.013, 3.939, 1.833], [4.83, 7.371, 9.959], [5.236, 5.744, 3.961], [9.598, 3.328, 1.44], [9.464, 8.653, 0.059], [0.296, 6.374, 9.423], [2.518, 1.407, 10.247], [8.249, 6.535, 3.282], [0.202, 3.272, 9.896], [9.577, 9.393, 7.816], [3.654, 2.529, 8.25], [2.856, 1.012, 2.664]], "Si": [[4.634, 7.266, 3.86]], "Ti": [[4.504, 4.385, 2.895], [4.43, 1.16, 9.322], [2.179, 8.218, 1.959], [7.074, 4.538, 8.595], [4.994, 2.593, 6.746], [9.423, 10.506, 4.156], [9.223, 2.282, 10.382], [9.871, 8.493, 6.25], [1.708, 0.84, 1.095], [1.39, 5.255, 4.283], [1.811, 8.386, 4.95], [6.838, 10.277, 0.202], [1.993, 9.874, 7.553], [10.704, 2.525, 3.116], [1.754, 7.357, 9.369], [0.236, 2.12, 6.479], [6.189, 2.155, 1.487], [2.024, 2.962, 9.19], [4.122, 5.612, 10.271]]}}, "run_times": ["melt and quench on the learned potential PET-MAD-S 1.6 (with VASP's single points, to correct its pressure), 6 runs (97 to 101 atoms): 4,281 to 7,435 s each on 4 vCPUs (AMD EPYC, Intel Xeon).", "r²SCAN+rVV10 relaxation in VASP, 6 runs (97 to 101 atoms): 313 to 6,609 s each on 16 vCPUs (AMD EPYC, Intel Xeon).", "r²SCAN response to a field in VASP, 4 runs (98 to 101 atoms): 1,434 to 3,297 s each on 16 vCPUs (AMD EPYC, Intel Xeon).", "r²SCAN response to a field in VASP (again, by damped steps, as the Born charges had missed their sum rule), 3 runs (100 to 101 atoms): 1,854 to 2,518 s each on 16 vCPUs (Intel Xeon).", "r²SCAN+rVV10 force constants in VASP, 4 runs (98 to 101 atoms): 707 to 1,946 s each on 16 vCPUs (AMD EPYC, Intel Xeon).", "r²SCAN+rVV10 elastic constants in VASP, 6 runs (97 to 101 atoms): 971 to 3,673 s each on 16 vCPUs (AMD EPYC, Intel Xeon).", "HSE06 levels in VASP, 4 runs (98 to 101 atoms): 234 to 375 s each on 16 vCPUs (AMD EPYC, Intel Xeon).", "r²SCAN optical spectrum in VASP, 4 runs (98 to 101 atoms): 526 to 1,104 s each on 16 vCPUs (AMD EPYC, Intel Xeon)."]}